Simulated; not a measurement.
{"formula": "Nd3InN", "space_group": "Pm-3m", "property": "Raman spectrum", "method": {"name": "harmonic modes at Γ, from force constants by perturbation theory in r²SCAN", "program": "Our DFT code, with our own scripts for the modes and their symmetries", "known_error": "In our tests on 8 metals, half of 23 measured Raman lines were met within 2.1%, but three were 13 to 15% off."}, "notes": ["The k-points can move a metal's low modes far: in our tests a denser mesh raised one by half in one metal, and made a large imaginary one real in another.", "Our tests of these vibrations against measurement had no crystal with a partly filled 4f shell in the core.", "The remaining notes are on the crystal's structure and ground state.", "Nd is calculated as trivalent, with its 4f electrons held in the core, so their moment and levels are left out. Its PAW file is pslibrary's, regenerated with an added f projector that was set by agreement with VASP."], "structure": {"cell": {"a": 5.027}, "sites": [["Nd", "3c", 0, 0.5, 0.5], ["In", "1a", 0, 0, 0], ["N", "1b", 0.5, 0.5, 0.5]], "relaxed_in": "r²SCAN", "starting_structure": "a measured one from the Crystallography Open Database"}, "values": {"lines_allowed_by_symmetry": 0, "strongest_line_cm-1": null, "strongest_line_percent_of_area": null, "strongest_line_efficiency_1e-9_per_cm_per_sr": 0, "total_efficiency_1e-9_per_cm_per_sr": 0, "lines": [], "optical_modes_by_where_symmetry_allows_them": {"infrared": "3T1u", "neither Raman nor infrared": "T2u"}}, "ground_state": {"method": "r²SCAN", "program": "our DFT code", "energy_above_hull_meV_per_atom": 0, "magnetic_order_without_4f_moments": "none"}, "notes_on_the_results": {"notes": ["There is no first-order Raman line. Weaker scattering by pairs of phonons isn't calculated.", "A separate calculation of its harmonic spectrum, by frozen waves, found no imaginary mode at its own wavevectors."]}, "run_times": {"this_property": ["Our DFT code, r²SCAN DFPT Γ-point phonons with their ground state (5 atoms, 686 k-points): 80 s on 16 vCPUs (Intel Xeon)."]}}